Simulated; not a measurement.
{"formula": "Sr7Hf(BO3)6", "space_group": "R-3", "property": "point defect", "of": {"defect": "La on Sr's site", "site": ["Sr", "3a", 0, 0, 0]}, "method": {"name": "HSE06 supercell at one k-point, with the atoms held where r²SCAN left them after a search in PBEsol, and corrected for its size", "program": "VASP 6.6.1, with our DFT code for the band gap and the permittivities, and pydefect 0.10.1 for the correction"}, "notes": ["Charges from +1 to −1 were calculated, in a supercell of 64 atoms whose images lie 9.6 Å apart. There, at one mean-value k-point, away from Γ, VASP relaxed twelve defect structures with PBEsol, and then, with r²SCAN, the best at each charge that the defect held. A relaxation stops, often at its first step in the second functional, once it is predicted to gain under 4 meV more in the first or 8 meV in the second, and that gain is counted. One that runs out of steps may have up to 50 meV left. The size correction (after Kumagai and Oba) uses a static permittivity of 10.5 to 11.1 by axis. Of two sites it is on the one that is lowest at a charge of +1, by 0.04 eV in PBEsol. Its other charges were started only there, and on another site its levels may differ.", "Where La has a partly filled d or f shell, its levels are less sure, since its structures and spins come from semilocal functionals, and a hybrid too can misplace such a shell.", "This La has its usual valence at a charge of +1, so at −1 the last electrons may be trapped on the host's atoms beside it. Only the nearest neighbours are listed, so longer bonds may be left out.", "The remaining notes are on the crystal's structure and ground state.", "The gap in r²SCAN is typically 20 to 30% too narrow, by our tests."], "caution": "Some of these results are doubtful; see the notes after them.", "values": {"host_band_gap_eV": 6.12, "stable_charges": null, "transition_levels": [{"charges": "+1/-1", "above_valence_band_eV": null, "below_conduction_band_eV": null}]}, "structure": {"cell": {"a": 12.497, "c": 9.413}, "sites": [["Sr", "3a", 0, 0, 0], ["Sr", "18f", 0.0406, 0.4628, 0.316], ["Hf", "3b", 0, 0, 0.5], ["B", "18f", 0.0553, 0.1988, 0.2429], ["O", "18f", 0.0067, 0.7428, 0.7992], ["O", "18f", 0.0399, 0.1561, 0.3844], ["O", "18f", 0.0475, 0.8669, 0.1581]], "relaxed_in": "r²SCAN", "starting_structure": "a calculated one from the Materials Cloud three-dimensional crystals database, as copied in the data set Massive Atomic Diversity"}, "ground_state": {"method": "r²SCAN", "program": "our DFT code", "energy_above_hull_meV_per_atom": 0, "magnetic_order": "none"}, "notes_on_the_results": {"notes": ["VASP then ran HSE06 on three of the defect's structures and on the perfect cell, with the atoms held. Those are the states that were stable in r²SCAN or might become so, with any other spin that lay lowest in PBEsol but that neither of the two could hold, and the hybrid hasn't tested any other charge. The valence-band top is the perfect cell's highest level, moved by r²SCAN's step from its k-point to the true top, and the gap of 6.1 eV is HSE06's by our DFT code. These values leave out spin–orbit coupling, which hardly changes the ground state's gap.", "The study in r²SCAN has these doubts. At a charge of 0 the electron settles on La, whose empty 4f levels r²SCAN puts too low, so that charge's energy and levels aren't settled. Whether a charge more negative than 0 is stable isn't known, since that turns on an energy that this method can't give. The hybrid ran only on its structures, so a level beside a charge of 0 isn't settled here either.", "As the Fermi level rises through the gap, the defect's charge seems to go from +1 to −1. (+1/−1) isn't settled: at a charge of 0, the study in r²SCAN, with self-interaction taken out, traps its electron, and the hybrid binds it less than that study does, and by under 0.6 eV if at all, on a structure from that study. Whatever that state's energy, the charges +1 and −1 cross 5.35 eV above the valence-band top and 0.77 eV below the conduction-band bottom, so the donor level is at least that deep. The charge of −1 may not be stable at all, since the state at a charge of 0 may lie lower.", "Counting from the valence-band top, the study from r²SCAN's energies, in the same gap, has (+1/0) at 4.71 eV; (0/−1) unsettled at 5.98 eV. That study's energy at a charge of 0 isn't plain r²SCAN's, whose self-interaction tends to spread a carrier. The trapped electron's energy is taken from its orbital, as calculated in the same structure without that carrier. Not all of that study's levels are settled.", "At a charge of +1, it has 6 O at 2.42 Å, where Sr had 6 O at 2.51 Å. At a charge of −1, it has 6 O at 2.33 to 2.63 Å and 1 B at 2.76 Å, where Sr had 6 O at 2.51 Å, and lies 0.4 Å off the site, and one O atom has moved 0.7 Å away from the defect's site.", "With self-interaction taken out, the study in r²SCAN traps an electron 1.41 eV from the conduction-band bottom, at a charge of 0. Methods can differ by half an eV or more on such a carrier, even on one structure.", "These further numbers aren't settled. A state at a charge of 0 isn't counted, since a carrier is bound less than in r²SCAN with its self-interaction taken out. If it is counted, then by HSE06's own states, at +1, 0 and −1, (+1/0) lies 0.30 eV inside the conduction band.", "HSE06 often makes so wide a gap too narrow, by a few tenths of an eV or, in the widest, by over 2 eV, so levels may lie further from one edge or both than is given, and one just inside the true gap may be missed."], "on_the_method": {"known_error": "Twenty donors' levels were 0.13 eV from measured ones on average, but the eight deeper than 0.1 eV were 0.3 off and the worst 1.2."}}, "run_times": {"this_property": ["Our DFT code, HSE06 single point with band energies (32 atoms, 3×3×3 k-mesh, bands at 1 k-point): 1.9 min on 16 vCPUs (AMD EPYC).", "Our DFT code, r²SCAN single point with band energies (32 atoms, 54 k-points, bands at 4 k-points): 10 s on 16 vCPUs (AMD EPYC).", "Our DFT code, r²SCAN DFPT Γ-point phonons, permittivity and Born charges with their ground state (32 atoms, 3×3×3 k-mesh, further k-points of its own for the field's response): 76 s on 16 vCPUs (AMD EPYC).", "pydefect, finite-size charge corrections, 19 runs: 2 to 3 s each on 4 vCPUs (AMD EPYC), summing to 46 s.", "Its runs, timed or not, include those on the perfect crystal, and the semilocal search for the defect's structures."]}}